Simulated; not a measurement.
{"formula": "InGa3Sn", "space_group": "P-1", "property": "Mössbauer parameters", "of": {"nucleus": "119Sn"}, "method": {"name": "r²SCAN", "program": "dft", "known_error": "In our tests its isomer shifts missed 27 measured ones by 0.12 mm/s on average, and its splittings were typically a quarter off, and too large for tin(II)."}, "notes": ["The parameters are for atoms at rest. Velocities are for the γ ray of 23.87 keV. The splitting has the sign of eQVzz, for the excited level's tabulated quadrupole moment Q of −132 mb (Stone, IAEA, INDC(NDS)-0833, 2021).", "The isomer shift is against CaSnO₃ or SnO₂, from the density at the nucleus by a straight line that is fitted to the measured shifts of 27 sites. How well it ranks similar crystals hasn't been tested.", "Spin–orbit coupling is left out, which can move the gradients at and beside In and Sn. In our tests it moved some heavy elements' by next to nothing, and Bi's in Bi₂Se₃ by over half.", "The remaining notes are on the crystal's structure and ground state.", "r²SCAN puts grey tin, the reference for Sn, about 0.1 eV per atom too far below white tin, the metal (against the real difference in Mehl et al., arXiv:2010.07168). So a metal's formation energy can be about 0.1 eV too high for each Sn atom, as our fit to measured intermetallics also finds, with a wide scatter. That changes its energy above the hull only where elemental Sn is a competing phase."], "caution": "The crystal's structure or ground state is in some doubt; see the notes after the results.", "structure": {"cell": {"a": 4.755, "b": 6.628, "c": 8.712, "alpha": 117.53, "beta": 107.19, "gamma": 97.04}, "sites": [["In", "2i", 0.082, 0.275, 0.1349], ["Ga", "2i", 0.1809, 0.7897, 0.3424], ["Ga", "2i", 0.2601, 0.2597, 0.5114], ["Ga", "2i", 0.313, 0.7235, 0.6474], ["Sn", "2i", 0.4349, 0.2326, 0.8698]], "relaxed_in": "r²SCAN", "starting_structure": "a calculated one from the Alexandria database"}, "values": {"sites": {"Sn": {"isomer_shift_mm_per_s": 2.55, "quadrupole_splitting_mm_per_s": 0.7, "Vzz_1e21_V_per_m2": -8.24, "asymmetry": 0.33, "Vzz_axis": "at 39° to its shortest bond (to Ga)"}}}, "ground_state": {"method": "r²SCAN", "program": "dft", "energy_above_hull_meV_per_atom": 104, "magnetic_order": "none"}, "notes_on_the_results": {"notes": ["By Löwdin's projections, Sn's valence shell holds 1.45 s and 2.31 p electrons, of which the p orbital along the axis of Vzz holds 0.83 electrons, and the two across it 0.74 each on average. These counts move charge from anions to cations, so they compare only between sites with like neighbours, and to about 0.03 electron. In our tests an imbalance of under 0.2 electron followed the gradient poorly. In a few test crystals an s electron was worth about +3.6 mm/s of shift, and a p electron −0.4.", "The remaining notes are on the crystal's structure and ground state.", "The crystal's relaxation moved far from the starting structure."]}, "run_times": {"this_property": ["r²SCAN single point with electric field gradients, 2 runs (10 atoms): 52 s (1,008 k-points) and 89 s (1,870 k-points) on 16 vCPUs (AMD EPYC).", "r²SCAN single point (10 atoms, 420 k-points): 33 s on 16 vCPUs (AMD EPYC).", "Together these used 46 vCPU-minutes."]}}